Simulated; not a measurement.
{"formula": "SrPtIn4", "space_group": "Cmcm", "property": "plasma frequency and Fermi velocity", "method": {"name": "r²SCAN", "program": "The DFT code and BoltzTraP2 26.3.1", "known_error": "In our tests on 28 metals, its plasma frequencies missed the measured ones by 13% in the median and were mostly too high, most of all in the magnets Fe and FeSn, at 1.7 and 2.6 times the measured."}, "notes": ["BoltzTraP2 interpolated the bands from 855 irreducible k-points. The sums over the Fermi surface are at 300 K, without spin–orbit coupling. The plasma frequency is Drude's, unscreened. All electrons are taken to have one mean free path λ, which isn't calculated. Correlations that make electrons heavier are left out."], "values": {"plasma_frequency_eV": 4.81, "rms_fermi_velocity_1e5_m_per_s": 8.03, "resistivity_times_mean_free_path_1e-16_ohm_m2": 18.3, "lowest_plasma_frequency_eV": 3.83, "highest_plasma_frequency_eV": 5.61, "resistivity_times_mean_free_path_along_best_axis_1e-16_ohm_m2": 14.0, "resistivity_times_mean_free_path_along_worst_axis_1e-16_ohm_m2": 25.1}, "structure": {"cell": {"a": 4.573, "b": 17.15, "c": 7.533}, "sites": [["Sr", "4c", 0, 0.3747, 0.25], ["Pt", "4c", 0, 0.7247, 0.25], ["In", "4a", 0, 0, 0], ["In", "4c", 0, 0.5681, 0.25], ["In", "8f", 0, 0.1848, 0.05]], "relaxed_in": "r²SCAN", "starting_structure": "a calculated one from the Materials Project"}, "ground_state": {"method": "r²SCAN", "program": "dft", "energy_above_hull_meV_per_atom": 0, "magnetic_order": "none"}, "notes_on_the_results": {"notes": ["The plasma frequency is 5.61 eV along a, 4.83 along c and 3.83 along b, with a root mean square of 4.81.", "The resistivity times λ is 14.0 × 10⁻¹⁶ Ω m² along a, 19.1 along c and 25.1 along b, with a harmonic mean of 18.3."]}, "run_times": {"this_property": ["r²SCAN single point with band energies, 7 runs (12 atoms, 162 k-points): from 13 s (bands at 56 k-points) to 37 s (bands at 320 k-points) on 16 vCPUs, summing to 3.1 min.", "BoltzTraP2, band interpolation and Boltzmann transport, 4 runs (12 atoms, 6 bands): from 5 s (56 irreducible k-points) to 8 s (855 irreducible k-points) on 4 vCPUs (AMD EPYC), summing to 26 s.", "Together these used 51 vCPU-minutes."]}}